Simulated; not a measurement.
{"formula": "Sr2CuAu4Ge3", "space_group": "P-4m2", "property": "optical response and colour of a metal", "method": {"name": "r²SCAN", "program": "dft", "known_error": "In our tests on 21 metals, its reflectance near 633 nm missed the measured one by 4 percentage points in the median, but by 19 to 28 in copper, TiN and AuAl₂, and in an earlier test by 38 in VN."}, "notes": ["The spectrum is that of independent particles, without local fields or spin–orbit coupling. The free electrons' damping isn't calculated, but taken as 0.1 eV. The transitions between bands are smeared by 0.1 eV, and their lifetimes, which would smooth peaks and dips, are left out.", "A reflectance is a flat surface's at normal incidence, and the colour is that of its mirror reflection in daylight. They and ε are means over polarisations. The film is free-standing and has that mean ε, and the sunlight is AM1.5G. The sphere is far smaller than the wavelength, and a value for a range is a mean over photon energy.", "r²SCAN puts the filled d bands of Au too high, so any transitions from them begin too low, in a true metal by some tenths of an eV.", "The lowest plasmon is taken as the first energy at which ε₁ rises through zero with an ε₂ under 2, or under 5 if that zero is sharp. The strongest peak of energy loss can lie far higher. Over 8 eV ε₁ often grazes zero, so the plasmon can be many eV wide, and another zero could have counted. Its energy hasn't been tested against measurement."], "structure": {"cell": {"a": 4.502, "c": 10.364}, "sites": [["Sr", "2g", 0, 0.5, 0.2474], ["Cu", "1a", 0, 0, 0], ["Au", "1c", 0.5, 0.5, 0.5], ["Au", "1d", 0, 0, 0.5], ["Au", "2g", 0, 0.5, 0.8791], ["Ge", "1b", 0.5, 0.5, 0], ["Ge", "2g", 0, 0.5, 0.6334]], "relaxed_in": "r²SCAN", "starting_structure": "a calculated one from the Alexandria database"}, "values": {"unscreened_plasma_energy_of_free_electrons_eV": 4.51, "least_unscreened_plasma_energy_over_polarisations_eV": 3.63, "polarisation_of_plasmon_and_onset": "across c", "lowest_plasmon_eV": 12.5, "interband_onset_eV": null, "reflectance_percent": {"450 nm": 58, "550 nm": 55, "633 nm": 53, "650 nm": 53}, "permittivity_at_633_nm": {"ε1": 0.03, "ε2": 18}, "interband_ε2": {"0.5 eV": 65, "0.75 eV": 31, "1 eV": 19, "1.25 eV": 16, "1.5 eV": 15, "2 eV": 17, "3 eV": 8.5, "5 eV": 6.0}, "colour_CIELAB": {"L*": 79, "a*": -3, "b*": -3, "C*": 4}, "sunlight_absorbed_by_an_opaque_piece_percent": 41, "daylight_through_a_10_nm_film_percent": 24, "width_of_hyperbolic_range_eV": 0.0, "absorption_of_a_small_sphere_in_water_um2_per_um3": {"400 to 700 nm": 20, "700 to 1350 nm": 7.5}, "mean_interband_ε2_from_800_to_2500_nm": 25}, "ground_state": {"method": "r²SCAN", "program": "dft", "energy_above_hull_meV_per_atom": 18, "magnetic_order": "none"}, "notes_on_the_results": {"notes": ["The free electrons' plasma energy is 4.51 eV (4.9 across c and 3.6 along c). The plasmon is given for light polarised across c, where the crystal conducts best. That polarisation's ε₁ first rises through zero at 1.42 eV, but with an ε₂ of 13 that is too damped to count as a plasmon. The lowest zero that is sharp, or has little loss, is the plasmon at 12.50 eV.", "Up to 8 eV, the mean ε₂ of the transitions between bands has a local peak of 19 at 2.3 eV. For light polarised across c, the ε₂ of the transitions between bands is already over 1 at 0.3 eV, the lowest energy that is looked at, so no onset is given. A clear window, in which it stays under 1 just above the plasmon, is looked for only where the plasmon lies under 5 eV.", "At 633 nm, by axis, ε is 4.6 + 18i across c and −9.2 + 17i along c. Depending on the polarisation, it reflects 48% across c and 64% along c, a contrast of 15 points by the unrounded values.", "The absorption of a small sphere of it in water has no strong, clear peak between 0.5 and 5 eV, but rises to 65 μm² per μm³ by 5 eV. The sphere's plasmon needs ε₁ near −3.5 and a small ε₂.", "From 1.43 eV to 2.39 eV, ε₁ is negative for one polarisation and positive for another, and that is the widest of several such stretches. But to count as hyperbolic it has to be larger in size than ε₂ in both, and no such range is 0.05 eV wide. Within that stretch it comes nearest at 1.77 eV, where ε is 5.3 + 16i across c and −8.0 + 19i along c."]}, "run_times": {"this_property": ["r²SCAN single point with independent-particle optics (10 atoms, 294 k-points, 147-point k-mesh for the optics, 151 bands, k·p interpolation between the k-points): 83 s on 4 vCPUs (AMD EPYC)."]}}